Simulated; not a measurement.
{"material": "amorphous Si₆₃Mg₂₇Al₁₀ oxide", "family": "silicate glasses and oxynitrides", "design": {"base": "Si", "second": "Mg", "second_percent": 27, "third": "Al", "third_percent": 10, "fourth": null, "fourth_percent": 0, "nitrogen": 0}, "nominal_atomic_percent": {"Al": 3.73, "Mg": 10.07, "O": 62.69, "Si": 23.51}, "method": "One cell of this glass, which learned potentials quenched from the melt and DFT then relaxed. One cell's values scatter about the glass's. Springs kept the hot anions from pairing. So fast a quench leaves more disorder than a real glass has, and the composition may really crystallise or unmix. VASP then calculated the cells in r²SCAN+rVV10 at one k-point, without spin. A cell counts as relaxed if no force is over 0.15 eV/Å. A learned potential proposes how the ions follow a strain or a field, and directions in which it slides are pinned. That can leave one cell's modulus a fifth too high. The moduli are Voigt's averages, an upper bound. Neighbours are counted within 1.32 times the cation's usual distance to its three nearest anions, and their means are over the cations. The mean bond length averages each kind of bond's median. The formation energy is from the elements' crystals and molecules, whose runs had their own cutoff and k-meshes, with no correction. The electrons' responses are plain r²SCAN's. The spectrum is of independent electrons on a finer mesh, with the empty bands raised by HSE06's shift. Tauc's line is fitted where α is 30,000 to 200,000 per cm, and no gap is given where it ends well below the cells' lowest transitions. The index is at 633 nm, from ε∞ in a finite field, with that spectrum's dispersion.", "check_against_measurements": {"summary": "Against measurements on dense films and bulk glasses of oxides and oxynitrides, this method's mean error, and its root-mean-square error in a change, were: density 1% low and 5% (45 cases); Young's modulus 18% low and 21% (29 cases); index 1% high and 3% (34 cases); dielectric constant κ 3% low and 37% (76 cases); Tauc gap 13% low and 23% (31 cases, and 1 with no value). Over amorphous materials of all sorts, they were 1% high and 2% for 50 bond lengths, and 1% high and 13% for 53 coordination numbers. No formation energy or thermal conductivity was compared.", "properties": {"density": {"bar": "met", "least_change_taken_as_resolved": "12%"}, "Young's modulus": {"bar": "missed, with an error in a change of 21% (23% among films), against a bar of 11% and 64% for predicting no change", "least_change_taken_as_resolved": "26%"}, "refractive index": {"bar": "missed, with an error in a change of 4.1% among films, against a bar of 3.5% and 19% for predicting no change", "least_change_taken_as_resolved": "7%"}, "dielectric constant κ": {"bar": "missed, with an error in a change of 37% (45% among films), against a bar of 15% and 90% for predicting no change", "least_change_taken_as_resolved": "57%"}, "Tauc gap": {"bar": "missed, with an error in a change of 23%, against a bar of 9% and 39% for predicting no change", "least_change_taken_as_resolved": "26%"}, "mean bond length": {"bar": "missed, with an error in a change of 2.7% among films, against a bar of 2% and 22% for predicting no change", "least_change_taken_as_resolved": "4%"}, "mean coordination number": {"bar": "missed, with an error in a change of 13% (15% among films), against a bar of 10% and 69% for predicting no change", "least_change_taken_as_resolved": "17%"}}}, "atoms_in_the_cell": {"Al": 2, "Mg": 11, "O": 62, "Si": 24}, "density_g_per_cm3": 2.58, "youngs_modulus_gpa": 74.755, "mean_coordination": 4.189, "mean_bond_length_angstrom": 1.755, "formation_energy_ev_per_atom": -2.989, "bulk_modulus_gpa": 46.429, "shear_modulus_gpa": 30.347, "failures": [], "structure_from_the_learned_potential": {"cubic_cell_side_angstrom": 10.914, "positions_angstrom": {"Al": [[0.096, 0.261, 8.633], [5.337, 10.321, 8.092]], "Mg": [[9.135, 2.067, 10.798], [4.94, 1.152, 3.032], [6.605, 9.254, 4.211], [7.444, 5.011, 10.666], [1.995, 5.026, 0.842], [5.365, 6.858, 0.314], [7.341, 2.715, 5.496], [8.395, 5.739, 7.543], [3.19, 7.64, 9.167], [3.804, 4.637, 9.027], [3.951, 1.844, 8.139]], "O": [[2.892, 3.409, 7.856], [1.533, 9.262, 0.08], [0.971, 2.948, 6.223], [9.797, 8.674, 10.79], [5.101, 1.888, 0.759], [0.261, 4.594, 1.879], [7.444, 2.163, 9.981], [4.524, 6.829, 6.71], [7.046, 7.117, 7.613], [5.232, 5.15, 3.966], [5.216, 3.189, 8.833], [9.846, 6.228, 4.84], [1.345, 5.328, 5.254], [4.825, 9.256, 5.381], [8.485, 0.587, 1.414], [9.119, 4.139, 0.323], [9.47, 3.77, 3.704], [7.504, 4.516, 8.793], [4.348, 0.325, 6.893], [1.365, 1.408, 8.325], [3.833, 8.154, 0.012], [8.33, 0.84, 5.844], [0.651, 7.784, 6.123], [4.854, 8.677, 8.349], [10.662, 0.249, 10.374], [7.443, 7.019, 10.742], [2.316, 9.785, 5.965], [7.954, 8.915, 1.637], [3.685, 0.482, 4.267], [1.166, 3.099, 3.699], [0.461, 3.904, 8.716], [2.851, 6.189, 1.992], [5.787, 7.121, 2.148], [3.335, 3.913, 0.008], [10.783, 10.246, 1.843], [7.025, 10.549, 7.863], [3.352, 3.629, 4.989], [6.319, 10.497, 0.238], [5.771, 2.582, 4.328], [10.627, 10.292, 5.833], [4.627, 0.43, 9.385], [7.187, 2.245, 7.414], [0.717, 9.62, 8.086], [6.129, 7.364, 4.649], [10.458, 2.085, 1.813], [8.416, 9.408, 4.618], [9.466, 6.607, 1.364], [2.067, 6.082, 8.819], [8.102, 4.514, 5.787], [9.74, 0.718, 3.827], [9.436, 0.886, 8.2], [7.726, 5.664, 3.376], [3.407, 7.249, 4.387], [10.179, 6.16, 8.212], [3.729, 10.676, 0.887], [4.875, 6.319, 9.228], [0.402, 5.654, 10.623], [5.775, 4.593, 0.681], [0.974, 7.282, 3.552], [6.359, 10.671, 2.849], [2.764, 8.819, 2.406], [4.13, 3.266, 2.483]], "Si": [[1.743, 3.773, 5.072], [4.627, 3.497, 0.898], [6.229, 6.281, 3.382], [5.544, 7.19, 7.995], [2.52, 7.331, 3.022], [9.274, 10.638, 5.037], [0.007, 9.781, 0.274], [0.848, 9.345, 6.506], [4.627, 3.683, 3.995], [9.902, 0.597, 2.265], [4.636, 7.604, 5.315], [3.701, 10.52, 5.556], [6.814, 3.068, 8.831], [4.95, 0.437, 0.038], [7.255, 10.37, 1.545], [0.524, 5.554, 8.926], [8.024, 0.81, 7.483], [10.761, 3.341, 2.844], [8.783, 5.085, 4.455], [1.374, 2.929, 7.804], [10.141, 5.275, 0.775], [8.605, 7.798, 0.616], [2.987, 9.208, 0.864], [0.482, 6.674, 4.966]]}}, "structure_relaxed_by_dft": {"cubic_cell_side_angstrom": 10.855, "positions_angstrom": {"Al": [[0.122, 0.251, 8.589], [5.285, 10.286, 8.052]], "Mg": [[9.1, 2.118, 10.742], [4.872, 1.119, 2.967], [6.532, 8.941, 3.769], [7.364, 4.962, 10.631], [1.985, 5.098, 0.761], [5.339, 6.831, 0.468], [7.334, 2.636, 5.438], [8.346, 5.741, 7.482], [3.181, 7.641, 9.214], [3.785, 4.649, 8.966], [3.913, 1.873, 8.014]], "O": [[2.844, 3.451, 7.785], [1.577, 9.183, 0.125], [0.892, 2.929, 6.224], [9.781, 8.584, 10.726], [5.112, 1.954, 0.694], [0.311, 4.581, 1.878], [7.399, 2.219, 9.946], [4.469, 6.776, 6.762], [7.011, 7.123, 7.627], [5.13, 5.081, 3.849], [5.187, 3.205, 8.726], [9.794, 6.191, 4.752], [1.342, 5.255, 5.182], [4.784, 9.168, 5.275], [8.455, 0.633, 1.32], [9.048, 4.145, 0.399], [9.451, 3.719, 3.666], [7.476, 4.533, 8.743], [4.34, 0.317, 6.807], [1.388, 1.411, 8.316], [3.922, 8.199, 0.08], [8.231, 0.734, 5.822], [0.695, 7.693, 6.062], [4.796, 8.655, 8.338], [10.659, 0.22, 10.326], [7.404, 6.953, 10.764], [2.29, 9.733, 5.906], [7.912, 8.936, 1.588], [3.619, 0.489, 4.206], [1.19, 3.003, 3.69], [0.445, 3.893, 8.754], [2.938, 6.213, 1.906], [5.844, 7.285, 2.324], [3.301, 3.921, 10.851], [10.714, 10.157, 1.854], [6.983, 10.503, 7.938], [3.34, 3.538, 5.015], [6.283, 10.492, 0.12], [5.756, 2.532, 4.29], [10.499, 10.123, 5.711], [4.515, 0.47, 9.301], [7.185, 2.235, 7.365], [0.697, 9.56, 8.006], [6.13, 7.186, 4.774], [10.45, 2.058, 1.778], [8.257, 9.283, 4.466], [9.425, 6.617, 1.48], [2.066, 6.064, 8.878], [8.068, 4.463, 5.755], [9.563, 0.701, 3.776], [9.414, 0.897, 8.159], [7.658, 5.542, 3.334], [3.417, 7.125, 4.391], [10.146, 6.148, 8.105], [3.722, 10.712, 0.926], [4.859, 6.31, 9.277], [0.325, 5.708, 10.586], [5.699, 4.662, 0.791], [1.007, 7.208, 3.478], [6.29, 10.632, 2.724], [2.828, 8.81, 2.466], [4.05, 3.176, 2.476]], "Si": [[1.728, 3.694, 5.07], [4.569, 3.516, 0.919], [6.192, 6.205, 3.437], [5.511, 7.17, 8.029], [2.572, 7.291, 3.011], [9.123, 10.484, 4.947], [0.039, 9.697, 0.286], [0.824, 9.265, 6.425], [4.58, 3.598, 3.979], [9.843, 0.59, 2.229], [4.622, 7.525, 5.352], [3.685, 10.438, 5.475], [6.788, 3.082, 8.751], [4.911, 0.504, 10.849], [7.212, 10.387, 1.432], [0.504, 5.557, 8.904], [7.989, 0.78, 7.466], [10.754, 3.301, 2.815], [8.747, 5.019, 4.415], [1.336, 2.933, 7.799], [10.069, 5.286, 0.845], [8.576, 7.764, 0.648], [3.028, 9.217, 0.923], [0.497, 6.609, 4.895]]}}, "run_times": ["melt and quench on the learned potential PET-MAD-S 1.6 (with VASP's single points, to correct its pressure), 6 runs (99 to 102 atoms): 6,797 to 7,326 s each on 4 vCPUs (AMD EPYC).", "r²SCAN+rVV10 relaxation in VASP, 6 runs (99 to 102 atoms): 321 to 586 s each on 16 vCPUs (AMD EPYC).", "r²SCAN response to a field in VASP, 4 runs (99 to 102 atoms): 1,096 to 1,460 s each on 16 vCPUs (AMD EPYC, Intel Xeon).", "r²SCAN response to a field in VASP (again, by damped steps, as the Born charges had missed their sum rule) (99 atoms): 893 s on 16 vCPUs (Intel Xeon).", "r²SCAN+rVV10 force constants in VASP, 4 runs (99 to 102 atoms): 411 to 900 s each on 16 vCPUs (AMD EPYC).", "r²SCAN+rVV10 elastic constants in VASP, 6 runs (99 to 102 atoms): 568 to 1,027 s each on 16 vCPUs (AMD EPYC, Intel Xeon).", "HSE06 levels in VASP, 4 runs (99 to 102 atoms): 145 to 388 s each on 16 vCPUs (AMD EPYC).", "r²SCAN optical spectrum in VASP, 4 runs (99 to 102 atoms): 323 to 569 s each on 16 vCPUs (AMD EPYC, Intel Xeon)."]}